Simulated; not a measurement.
{"formula": "C11H18EuI2N4O3", "space_group": "P-1", "property": "Mössbauer parameters", "of": {"nucleus": "151Eu"}, "method": {"name": "r²SCAN+rVV10", "program": "dft", "known_error": "In our tests its isomer shifts missed 26 measured ones by 1.3 mm/s on average, of a range of 14."}, "notes": ["The parameters are for atoms at rest. Velocities are for the γ ray of 21.54 keV. The coupling is eQVzz, for the ground level's tabulated quadrupole moment Q of +903 mb (Stone, IAEA, INDC(NDS)-0833, 2021).", "The isomer shift is against EuF₃, from the density at the nucleus by a straight line that is fitted to the measured shifts of 26 sites. It spreads the shifts of Eu(II) about half as widely again as they are measured. For Eu(III) it has held only in oxides and a fluoride. Beside Cl and Br, r²SCAN left that ion partly divalent, and its shift 4 mm/s too low. We haven't compared this nucleus's calculated couplings with measured ones.", "Spin–orbit coupling is left out, which can move the gradients at and beside Eu and I. In our tests it moved some heavy elements' by next to nothing, and Bi's in Bi₂Se₃ by over half.", "The gradients are those of the magnetic state, whose order, uneven filling of the orbitals or slight distortion can give a site a gradient or an asymmetry that the structure's symmetry forbids.", "The remaining notes are on the crystal's structure and ground state.", "r²SCAN can make the volume of a compound of divalent Eu 5% too small.", "r²SCAN puts europium's filled 4f states too high, so the real gap may be much wider than r²SCAN's.", "r²SCAN+rVV10 can choose the wrong magnetic order, or give one to a crystal that really has none."], "caution": "The crystal's structure or ground state is in some doubt; see the notes after the results.", "structure": {"cell": {"a": 8.471, "b": 9.187, "c": 11.452, "alpha": 92.42, "beta": 94.61, "gamma": 95.23}, "sites": [["N", "2i", 0.0217, 0.058, 0.3532], ["N", "2i", 0.0674, 0.8774, 0.1086], ["N", "2i", 0.1382, 0.1583, 0.5395], ["N", "2i", 0.1572, 0.9318, 0.9216], ["H", "2i", 0.0062, 0.6278, 0.3468], ["H", "2i", 0.0521, 0.4711, 0.1926], ["H", "2i", 0.0861, 0.166, 0.2068], ["H", "2i", 0.1151, 0.6039, 0.7358], ["H", "2i", 0.1434, 0.5073, 0.8673], ["H", "2i", 0.1847, 0.7299, 0.2052], ["H", "2i", 0.2613, 0.3638, 0.3228], ["H", "2i", 0.2868, 0.3495, 0.5419], ["H", "2i", 0.318, 0.8914, 0.6257], ["H", "2i", 0.339, 0.819, 0.8655], ["H", "2i", 0.3664, 0.6772, 0.0465], ["H", "2i", 0.4164, 0.4629, 0.8304], ["H", "2i", 0.3965, 0.5425, 0.2265], ["H", "2i", 0.4374, 0.5021, 0.6802], ["H", "2i", 0.4098, 0.0046, 0.3527], ["H", "2i", 0.4413, 0.9853, 0.201], ["H", "2i", 0.4552, 0.1625, 0.2707], ["H", "2i", 0.5019, 0.2552, 0.6626], ["Eu", "2i", 0.1797, 0.1376, 0.768], ["C", "2i", 0.0433, 0.0584, 0.471], ["C", "2i", 0.0606, 0.9486, 0.0082], ["C", "2i", 0.0689, 0.5131, 0.7859], ["C", "2i", 0.1008, 0.1665, 0.3018], ["C", "2i", 0.1778, 0.7835, 0.1224], ["C", "2i", 0.1988, 0.2759, 0.3655], ["C", "2i", 0.2137, 0.2671, 0.4862], ["C", "2i", 0.2631, 0.8337, 0.9361], ["C", "2i", 0.2785, 0.755, 0.0364], ["C", "2i", 0.4754, 0.4355, 0.7526], ["C", "2i", 0.478, 0.0489, 0.2828], ["O", "2i", 0.0732, 0.377, 0.7204], ["O", "2i", 0.3553, 0.9619, 0.6913], ["O", "2i", 0.4345, 0.2824, 0.7237], ["I", "2i", 0.2726, 0.6942, 0.4748], ["I", "2i", 0.2967, 0.2975, 0.0277]], "relaxed_in": "r²SCAN+rVV10", "starting_structure": "a measured one from the Crystallography Open Database"}, "values": {"sites": {"Eu": {"isomer_shift_mm_per_s": -8.8, "quadrupole_coupling_mm_per_s": -15.08, "Vzz_1e21_V_per_m2": -12.0, "asymmetry": 0.72, "Vzz_axis": "at 74° to its shortest bond (to O)"}}}, "ground_state": {"method": "r²SCAN+rVV10", "program": "dft", "energy_above_hull_meV_per_atom": 198, "magnetic_order": "ferromagnetic", "kind_of_order_is_decided_in_this_method": false}, "notes_on_the_results": {"notes": ["No hyperfine field is given, since in our tests at Eu and Gd its contact part was 3 to 8 times the whole measured field.", "The remaining notes are on the crystal's structure and ground state.", "Its volume ends 5% smaller than in the measured structure from which it began. The calculation leaves out thermal and zero-point expansion.", "The magnetic order is undecided, since the lowest states are too close to rank with confidence.", "The ground state's band edges weren't searched for again with spin–orbit coupling, so its gap with that may be too wide."]}, "run_times": {"this_property": ["r²SCAN+rVV10 single point with electric field gradients, 2 runs (78 atoms, spin-polarised): 7.1 min (60 k-points) and 15 min (120 k-points) on 16 vCPUs (AMD EPYC)."]}}